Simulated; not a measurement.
{"formula": "AlPuF6", "space_group": "Fm-3m", "property": "Bader charges", "method": {"name": "r²SCAN+U (U = 1 eV on Pu), with Bader's analysis of the density", "program": "our DFT code", "known_error": "In our tests on over 100 crystals, our DFT code's and VASP's mean charges of an element differed by 0.01 e in the median, and by about 0.3 e at most, in perchlorates, where our DFT code's match a calculation with all the electrons."}, "notes": ["A Bader charge is not an oxidation state: in a salt it's usually smaller, and in an alloy it also counts how the atoms share the space.", "Our own script averages the atoms' charges, and gives any maximum of the density on a bond between two like atoms of a non-metal or metalloid to those atoms.", "The values leave out spin–orbit coupling.", "The remaining notes are on the crystal's structure and ground state.", "With spin–orbit coupling a gap in r²SCAN+U is usually too narrow, so it needn't be nearer the real one than the gap without.", "r²SCAN+U can choose the wrong magnetic order, or give one to a crystal that really has none."], "caution": "The crystal's structure or ground state is in some doubt; see the notes after the results.", "values": {"mean_charges_e": {"Al": 2.65, "Pu": 2.4, "F": -0.84}, "mean_basin_volumes_Å3": {"Al": 3.0, "Pu": 19.6, "F": 16.5}}, "structure": {"cell": {"a": 8.204}, "sites": [["Al", "4a", 0, 0, 0], ["Pu", "4b", 0.5, 0.5, 0.5], ["F", "24e", 0.2202, 0, 0]], "relaxed_in": "r²SCAN+U (U = 1 eV on Pu)", "starting_structure": "a calculated one from the Alexandria database"}, "ground_state": {"method": "r²SCAN+U", "program": "our DFT code", "energy_above_hull_meV_per_atom": 94, "magnetic_order": "ferromagnetic", "kind_of_order_is_decided_in_this_method": false}, "notes_on_the_results": {"notes": ["The basins leave out 12% of the cell, where the density is under 0.001 electrons per bohr³.", "The remaining notes are on the crystal's structure and ground state.", "The ground state's moments on plutonium are the spins alone, without the orbital moments that spin–orbit coupling brings. The real moments on plutonium, and their order, may be quite different, or they may vanish.", "The magnetic order is undecided, since the lowest states are too close to rank with confidence.", "An order of the f orbitals strains the crystal by up to 0.5% and shifts atoms by up to 0.01 Å, which is averaged out in the structure that is given."]}, "run_times": {"this_property": ["Our DFT code, r²SCAN+U single point with Bader charges (8 atoms, 432 k-points, spin-polarised): 31 s on 4 vCPUs (Intel Xeon)."]}}